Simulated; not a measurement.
{"formula": "Sc3Mg2Ru", "space_group": "Cmmm", "property": "plasma frequency and Fermi velocity", "method": {"name": "r²SCAN", "program": "The DFT code and BoltzTraP2 26.3.1", "known_error": "In our tests on 28 metals, its plasma frequencies missed the measured ones by 13% in the median and were mostly too high, most of all in the magnets Fe and FeSn, at 1.7 and 2.6 times the measured."}, "notes": ["BoltzTraP2 interpolated the bands from 972 irreducible k-points. The sums over the Fermi surface are at 300 K, without spin–orbit coupling. The plasma frequency is Drude's, unscreened. All electrons are taken to have one mean free path λ, which isn't calculated. Correlations that make electrons heavier are left out."], "caution": "The crystal's structure or ground state is in some doubt; see the notes after the results.", "values": {"plasma_frequency_eV": 2.36, "rms_fermi_velocity_1e5_m_per_s": 3.38, "resistivity_times_mean_free_path_1e-16_ohm_m2": 32.8, "lowest_plasma_frequency_eV": 2.04, "highest_plasma_frequency_eV": 2.73, "resistivity_times_mean_free_path_along_best_axis_1e-16_ohm_m2": 26.2, "resistivity_times_mean_free_path_along_worst_axis_1e-16_ohm_m2": 41.3}, "structure": {"cell": {"a": 4.727, "b": 14.004, "c": 7.557}, "sites": [["Sc", "4k", 0, 0, 0.2855], ["Sc", "8n", 0, 0.3248, 0.2952], ["Mg", "2b", 0.5, 0, 0], ["Mg", "2c", 0.5, 0, 0.5], ["Mg", "4i", 0, 0.1658, 0], ["Ru", "4j", 0, 0.1623, 0.5]], "relaxed_in": "r²SCAN", "starting_structure": "a calculated one from the Alexandria database"}, "ground_state": {"method": "r²SCAN", "program": "dft", "energy_above_hull_meV_per_atom": 10, "magnetic_order": "none"}, "notes_on_the_results": {"notes": ["The plasma frequency is 2.73 eV along c, 2.25 along a and 2.04 along b, with a root mean square of 2.36. On their own k-mesh, these sums have 0.39 states per eV and atom at the Fermi level.", "The resistivity times λ is 26.2 × 10⁻¹⁶ Ω m² along c, 34.4 along a and 41.3 along b, with a harmonic mean of 32.8.", "The remaining notes are on the crystal's structure and ground state.", "Another structure of this formula, one from Alexandria in space group P4/mmm, lies 9 meV per atom below the crystal."]}, "run_times": {"this_property": ["r²SCAN single point with band energies, 7 runs (12 atoms, 192 k-points): from 12 s (bands at 66 k-points) to 39 s (bands at 972 k-points) on 16 vCPUs (AMD EPYC), summing to 2.4 min.", "BoltzTraP2, band interpolation and Boltzmann transport, 4 runs (12 atoms, 8 bands): from 3 s (66 irreducible k-points) to 7 s (972 irreducible k-points) on 4 vCPUs (AMD EPYC), summing to 17 s.", "Together these used 39 vCPU-minutes."]}}